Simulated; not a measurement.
{"material": "amorphous La₀.₆Hf₀.₄O₁.₄₆N₀.₁₆ on 4H-SiC", "family": "amorphous insulators on GaN and silicon carbide", "design": {"channel": "4H-SiC", "host": "La", "guest": "Hf", "share": 0.4, "nitrogen": 0.1}, "what": "one periodic stack of amorphous La₀.₆Hf₀.₄O₁.₄₆N₀.₁₆ and 4H-SiC(0001), with two interfaces", "formula": "Hf14La21C120H24N7O61Si120", "method": "Quenched from the melt with the learned potential PET-MAD, and partly relaxed in r²SCAN with the channel's inner planes held. The barriers use this stack's line-up, HSE06 edges for the channel, and dielectric-dependent PBE0 edges for the vibrating glass. The channel is two mirrored halves, whose backs are capped with hydrogen and face each other across a gap.", "check_against_measurements": {"summary": "Barriers for holes were compared with 18 photoemission values from three groups, mostly of simple oxides on GaN. A change of insulator within one group's values was 0.63 eV off, against 1.03 eV for predicting no change, but among the metal oxides alone it was hardly better than predicting no change. Barriers for electrons failed the same check (1.6 eV off, no better than no change), and oxynitrides, the interface's own dipole and the other properties are unchecked.", "properties": {"barrier for holes": {"bar": "missed, with an error in a change of 0.63 eV, where 0.5 was allowed and predicting no change gives 1.03", "least_change_taken_as_resolved": "0.65 eV"}}, "failed": {"barrier for electrons": "an error in a change of 1.63 eV, against a bar of 0.50 and 1.60 for predicting no change"}}, "known_limit": "Against 12 measured cases on GaN and SiC, ten of this method's conduction edges were within about 0.8 eV, as often high as low. MgO's was about 3 eV too low, and that of an oxide of Al and Ti 1.5 eV too high. So a change in the barrier for electrons between insulators was no better than predicting none.", "caveats": ["By our own rule, a cell is partly crystallised if its cations' strongest Bragg peak is over half a perfect crystal's. Glassy ones have 0.15 to 0.4 of it, and some lie between.", "The hybrid's gaps of these glasses can miss those of real films by about 2 eV either way. Silica's is 9.9 eV against a measured 8.9 (Afanas'ev and Stesmans, 2000), and MgO's barriers on GaN are 2.3 eV for holes and 0.1 for electrons, against a measured 1.2 and 2.8 (Supardan and colleagues, 2019)."], "quench_ps": 13.8, "partly_crystallised": false, "strongest_bragg_peak_of_the_cations": 0.465, "barriers_ev": {"electrons": -0.094, "holes": 1.535}, "r2scan_gap_at_one_k_point_ev": 1.8, "largest_force_left_ev_angstrom": 0.115, "structure_from_learned_potential": {"lattice_angstrom": [[9.228, 5.328, 0.0], [-9.228, 5.328, 0.0], [0.0, 0.0, 45.582]], "sites_fractional": [["Si", 0.998, 0.4997, 0.6015], ["Si", 0.1654, 0.8296, 0.6018], ["Si", 0.0015, 0.0035, 0.6022], ["Si", 0.1655, 0.3336, 0.6021], ["Si", 0.3333, 0.6687, 0.6013], ["Si", 0.3301, 0.1666, 0.6024], ["Si", 0.5012, 0.5041, 0.6023], ["Si", 0.6652, 0.8398, 0.6012], ["Si", 0.4972, 0.9989, 0.5981], ["Si", 0.6595, 0.3282, 0.6024], ["Si", 0.8305, 0.6703, 0.6026], ["Si", 0.8307, 0.166, 0.6016], ["C", 0.1647, 0.6647, 0.5871], ["C", 0.3302, 1.0, 0.5875], ["C", 0.1667, 0.1689, 0.5874], ["C", 0.3325, 0.5002, 0.5881], ["C", 0.498, 0.8336, 0.5863], ["C", 0.4976, 0.334, 0.5881], ["C", 0.6656, 0.6709, 0.5878], ["C", 0.8337, 0.0024, 0.5874], ["C", 0.666, 0.1669, 0.5871], ["C", 0.8289, 0.4993, 0.5888], ["C", 0.9997, 0.8341, 0.5882], ["C", 0.998, 0.3327, 0.5879], ["Si", 0.166, 0.6661, 0.5461], ["Si", 0.3327, 0.9999, 0.546], ["Si", 0.1668, 0.1672, 0.5463], ["Si", 0.3331, 0.4996, 0.5465], ["Si", 0.4996, 0.8333, 0.5454], ["Si", 0.4995, 0.3337, 0.5466], ["Si", 0.6666, 0.6674, 0.5464], ["Si", 0.8337, 0.0005, 0.5462], ["Si", 0.6666, 0.1667, 0.5457], ["Si", 0.8323, 0.5, 0.5468], ["Si", 0.9997, 0.8333, 0.5467], ["Si", 0.9998, 0.333, 0.5463], ["C", 0.1667, 0.5, 0.5323], ["C", 0.3333, 0.8333, 0.5323], ["C", 0.1667, 1.0, 0.5323], ["C", 0.3333, 0.3333, 0.5323], ["C", 0.5, 0.6667, 0.5323], ["C", 0.5, 0.1667, 0.5323], ["C", 0.6667, 0.5, 0.5323], ["C", 0.8333, 0.8333, 0.5323], ["C", 0.6667, 1.0, 0.5323], ["C", 0.8333, 0.3333, 0.5323], ["C", 0.0, 0.6667, 0.5323], ["C", 0.0, 0.1667, 0.5323], ["Si", 0.1667, 0.5, 0.4907], ["Si", 0.3333, 0.8333, 0.4907], ["Si", 0.1667, 1.0, 0.4907], ["Si", 0.3333, 0.3333, 0.4907], ["Si", 0.5, 0.6667, 0.4907], ["Si", 0.5, 0.1667, 0.4907], ["Si", 0.6667, 0.5, 0.4907], ["Si", 0.8333, 0.8333, 0.4907], ["Si", 0.6667, 1.0, 0.4907], ["Si", 0.8333, 0.3333, 0.4907], ["Si", 0.0, 0.6667, 0.4907], ["Si", 0.0, 0.1667, 0.4907], ["C", 0.1667, 0.6667, 0.4769], ["C", 0.3333, 0.0, 0.4769], ["C", 0.1667, 0.1667, 0.4769], ["C", 0.3333, 0.5, 0.4769], ["C", 0.5, 0.8333, 0.4769], ["C", 0.5, 0.3333, 0.4769], ["C", 0.6667, 0.6667, 0.4769], ["C", 0.8333, 0.0, 0.4769], ["C", 0.6667, 0.1667, 0.4769], ["C", 0.8333, 0.5, 0.4769], ["C", 0.0, 0.8333, 0.4769], ["C", 0.0, 0.3333, 0.4769], ["Si", 0.1667, 0.6667, 0.4355], ["Si", 0.3333, 0.0, 0.4355], ["Si", 0.1667, 0.1667, 0.4355], ["Si", 0.3333, 0.5, 0.4355], ["Si", 0.5, 0.8333, 0.4355], ["Si", 0.5, 0.3333, 0.4355], ["Si", 0.6667, 0.6667, 0.4355], ["Si", 0.8333, 0.0, 0.4355], ["Si", 0.6667, 0.1667, 0.4355], ["Si", 0.8333, 0.5, 0.4355], ["Si", 0.0, 0.8333, 0.4355], ["Si", 0.0, 0.3333, 0.4355], ["C", 1.0, 0.5, 0.4218], ["C", 0.1667, 0.8333, 0.4218], ["C", 0.0, 0.0, 0.4218], ["C", 0.1667, 0.3333, 0.4218], ["C", 0.3333, 0.6667, 0.4218], ["C", 0.3333, 0.1667, 0.4218], ["C", 0.5, 0.5, 0.4218], ["C", 0.6667, 0.8333, 0.4218], ["C", 0.5, 1.0, 0.4218], ["C", 0.6667, 0.3333, 0.4218], ["C", 0.8333, 0.6667, 0.4218], ["C", 0.8333, 0.1667, 0.4218], ["Si", 1.0, 0.5, 0.3803], ["Si", 0.1667, 0.8333, 0.3803], ["Si", 0.0, 0.0, 0.3803], ["Si", 0.1667, 0.3333, 0.3803], ["Si", 0.3333, 0.6667, 0.3803], ["Si", 0.3333, 0.1667, 0.3803], ["Si", 0.5, 0.5, 0.3803], ["Si", 0.6667, 0.8333, 0.3803], ["Si", 0.5, 1.0, 0.3803], ["Si", 0.6667, 0.3333, 0.3803], ["Si", 0.8333, 0.6667, 0.3803], ["Si", 0.8333, 0.1667, 0.3803], ["C", 0.1667, 0.6667, 0.3664], ["C", 0.3333, 0.0, 0.3664], ["C", 0.1667, 0.1667, 0.3664], ["C", 0.3333, 0.5, 0.3664], ["C", 0.5, 0.8333, 0.3664], ["C", 0.5, 0.3333, 0.3664], ["C", 0.6667, 0.6667, 0.3664], ["C", 0.8333, 0.0, 0.3664], ["C", 0.6667, 0.1667, 0.3664], ["C", 0.8333, 0.5, 0.3664], ["C", 0.0, 0.8333, 0.3664], ["C", 0.0, 0.3333, 0.3664], ["H", 0.1667, 0.6667, 0.3429], ["H", 0.3333, 0.0, 0.3429], ["H", 0.1667, 0.1667, 0.3429], ["H", 0.3333, 0.5, 0.3429], ["H", 0.5, 0.8333, 0.3429], ["H", 0.5, 0.3333, 0.3429], ["H", 0.6667, 0.6667, 0.3429], ["H", 0.8333, 0.0, 0.3429], ["H", 0.6667, 0.1667, 0.3429], ["H", 0.8333, 0.5, 0.3429], ["H", 0.0, 0.8333, 0.3429], ["H", 0.0, 0.3333, 0.3429], ["Si", 0.9962, 0.5035, 0.9981], ["Si", 0.1644, 0.8344, 0.0002], ["Si", 0.0022, 0.9971, 0.0011], ["Si", 0.1565, 0.3262, 0.0], ["Si", 0.3307, 0.6649, 0.9983], ["Si", 0.331, 0.1741, 0.0012], ["Si", 0.498, 0.5002, 0.9997], ["Si", 0.668, 0.8329, 0.9979], ["Si", 0.4965, 0.0027, 0.9989], ["Si", 0.6614, 0.3334, 0.0017], ["Si", 0.8327, 0.6655, 0.0015], ["Si", 0.8298, 0.1667, 0.9998], ["C", 0.1657, 0.6668, 0.0126], ["C", 0.331, 0.0027, 0.0133], ["C", 0.1627, 0.1664, 0.0152], ["C", 0.3284, 0.4971, 0.0125], ["C", 0.4994, 0.8336, 0.0116], ["C", 0.4981, 0.3368, 0.015], ["C", 0.6653, 0.6675, 0.0134], ["C", 0.8324, 0.9994, 0.0128], ["C", 0.6632, 0.1654, 0.0139], ["C", 0.8316, 0.4994, 0.0143], ["C", 0.9984, 0.8305, 0.015], ["C", 0.9952, 0.3356, 0.013], ["Si", 0.1665, 0.6663, 0.0547], ["Si", 0.3331, 0.0004, 0.055], ["Si", 0.166, 0.1668, 0.0558], ["Si", 0.3323, 0.4994, 0.0546], ["Si", 0.5001, 0.8334, 0.0543], ["Si", 0.4996, 0.3342, 0.0558], ["Si", 0.6663, 0.667, 0.0551], ["Si", 0.8328, 0.9997, 0.0547], ["Si", 0.666, 0.166, 0.0552], ["Si", 0.8336, 0.4999, 0.0554], ["Si", 0.9999, 0.8328, 0.0558], ["Si", 0.9991, 0.3341, 0.0548], ["C", 0.1667, 0.5, 0.0689], ["C", 0.3333, 0.8333, 0.0689], ["C", 0.1667, 1.0, 0.0689], ["C", 0.3333, 0.3333, 0.0689], ["C", 0.5, 0.6667, 0.0689], ["C", 0.5, 0.1667, 0.0689], ["C", 0.6667, 0.5, 0.0689], ["C", 0.8333, 0.8333, 0.0689], ["C", 0.6667, 1.0, 0.0689], ["C", 0.8333, 0.3333, 0.0689], ["C", 0.0, 0.6667, 0.0689], ["C", 0.0, 0.1667, 0.0689], ["Si", 0.1667, 0.5, 0.1105], ["Si", 0.3333, 0.8333, 0.1105], ["Si", 0.1667, 1.0, 0.1105], ["Si", 0.3333, 0.3333, 0.1105], ["Si", 0.5, 0.6667, 0.1105], ["Si", 0.5, 0.1667, 0.1105], ["Si", 0.6667, 0.5, 0.1105], ["Si", 0.8333, 0.8333, 0.1105], ["Si", 0.6667, 1.0, 0.1105], ["Si", 0.8333, 0.3333, 0.1105], ["Si", 0.0, 0.6667, 0.1105], ["Si", 0.0, 0.1667, 0.1105], ["C", 0.1667, 0.6667, 0.1243], ["C", 0.3333, 0.0, 0.1243], ["C", 0.1667, 0.1667, 0.1243], ["C", 0.3333, 0.5, 0.1243], ["C", 0.5, 0.8333, 0.1243], ["C", 0.5, 0.3333, 0.1243], ["C", 0.6667, 0.6667, 0.1243], ["C", 0.8333, 0.0, 0.1243], ["C", 0.6667, 0.1667, 0.1243], ["C", 0.8333, 0.5, 0.1243], ["C", 0.0, 0.8333, 0.1243], ["C", 0.0, 0.3333, 0.1243], ["Si", 0.1667, 0.6667, 0.1657], ["Si", 0.3333, 0.0, 0.1657], ["Si", 0.1667, 0.1667, 0.1657], ["Si", 0.3333, 0.5, 0.1657], ["Si", 0.5, 0.8333, 0.1657], ["Si", 0.5, 0.3333, 0.1657], ["Si", 0.6667, 0.6667, 0.1657], ["Si", 0.8333, 0.0, 0.1657], ["Si", 0.6667, 0.1667, 0.1657], ["Si", 0.8333, 0.5, 0.1657], ["Si", 0.0, 0.8333, 0.1657], ["Si", 0.0, 0.3333, 0.1657], ["C", 1.0, 0.5, 0.1794], ["C", 0.1667, 0.8333, 0.1794], ["C", 0.0, 0.0, 0.1794], ["C", 0.1667, 0.3333, 0.1794], ["C", 0.3333, 0.6667, 0.1794], ["C", 0.3333, 0.1667, 0.1794], ["C", 0.5, 0.5, 0.1794], ["C", 0.6667, 0.8333, 0.1794], ["C", 0.5, 1.0, 0.1794], ["C", 0.6667, 0.3333, 0.1794], ["C", 0.8333, 0.6667, 0.1794], ["C", 0.8333, 0.1667, 0.1794], ["Si", 1.0, 0.5, 0.221], ["Si", 0.1667, 0.8333, 0.221], ["Si", 0.0, 0.0, 0.221], ["Si", 0.1667, 0.3333, 0.221], ["Si", 0.3333, 0.6667, 0.221], ["Si", 0.3333, 0.1667, 0.221], ["Si", 0.5, 0.5, 0.221], ["Si", 0.6667, 0.8333, 0.221], ["Si", 0.5, 1.0, 0.221], ["Si", 0.6667, 0.3333, 0.221], ["Si", 0.8333, 0.6667, 0.221], ["Si", 0.8333, 0.1667, 0.221], ["C", 0.1667, 0.6667, 0.2348], ["C", 0.3333, 0.0, 0.2348], ["C", 0.1667, 0.1667, 0.2348], ["C", 0.3333, 0.5, 0.2348], ["C", 0.5, 0.8333, 0.2348], ["C", 0.5, 0.3333, 0.2348], ["C", 0.6667, 0.6667, 0.2348], ["C", 0.8333, 0.0, 0.2348], ["C", 0.6667, 0.1667, 0.2348], ["C", 0.8333, 0.5, 0.2348], ["C", 0.0, 0.8333, 0.2348], ["C", 0.0, 0.3333, 0.2348], ["H", 0.1667, 0.6667, 0.2583], ["H", 0.3333, 0.0, 0.2583], ["H", 0.1667, 0.1667, 0.2583], ["H", 0.3333, 0.5, 0.2583], ["H", 0.5, 0.8333, 0.2583], ["H", 0.5, 0.3333, 0.2583], ["H", 0.6667, 0.6667, 0.2583], ["H", 0.8333, 0.0, 0.2583], ["H", 0.6667, 0.1667, 0.2583], ["H", 0.8333, 0.5, 0.2583], ["H", 0.0, 0.8333, 0.2583], ["H", 0.0, 0.3333, 0.2583], ["La", 0.6038, 0.3806, 0.871], ["O", 0.6145, 0.4835, 0.6958], ["O", 0.6464, 0.3028, 0.6379], ["O", 0.1723, 0.8229, 0.6372], ["La", 0.4948, 0.849, 0.9284], ["N", 0.4506, 0.6841, 0.8086], ["O", 0.5094, 0.5123, 0.638], ["La", 0.4301, 0.6049, 0.8604], ["O", 0.0498, 0.0868, 0.8341], ["O", 0.9978, 0.4971, 0.6374], ["O", 0.31, 0.8329, 0.8117], ["O", 0.3677, 0.3529, 0.8688], ["La", 0.103, 0.9495, 0.7907], ["O", 0.3368, 0.0877, 0.7791], ["Hf", 0.6535, 0.0839, 0.8708], ["O", 0.1222, 0.2956, 0.6954], ["Hf", 0.1479, 0.3002, 0.7405], ["O", 0.1412, 0.9306, 0.7364], ["O", 0.8715, 0.7649, 0.9125], ["O", 0.8991, 0.9954, 0.694], ["Hf", 0.6767, 0.6404, 0.9354], ["O", 0.1574, 0.8326, 0.9642], ["O", 0.7315, 0.2459, 0.6962], ["La", 0.8583, 0.8442, 0.8556], ["O", 0.1896, 0.8207, 0.9096], ["O", 0.8134, 0.3325, 0.7864], ["La", 0.2832, 0.4603, 0.9316], ["N", 0.2075, 0.4882, 0.7613], ["O", 0.6573, 0.858, 0.6365], ["La", 0.8794, 0.5642, 0.8019], ["O", 0.4891, 0.0054, 0.9627], ["La", 0.5685, 0.0618, 0.6686], ["O", 0.6531, 0.4648, 0.9142], ["La", 0.5598, 0.2218, 0.7951], ["O", 0.3254, 0.1603, 0.6378], ["O", 0.0537, 0.1261, 0.7697], ["La", 0.8139, 0.4837, 0.6692], ["O", 0.8131, 0.5323, 0.7475], ["Hf", 0.2226, 0.6168, 0.796], ["O", 0.6741, 0.8245, 0.9609], ["La", 0.7921, 0.9593, 0.7369], ["O", 0.5408, 0.1521, 0.8985], ["La", 0.3727, 0.3388, 0.6734], ["O", 0.2254, 0.7383, 0.709], ["Hf", 0.5249, 0.9044, 0.8169], ["O", 0.7352, 0.001, 0.839], ["O", 0.1326, 0.057, 0.898], ["La", 0.6616, 0.723, 0.6725], ["O", 0.3318, 0.6597, 0.9618], ["O", 0.7178, 0.0246, 0.9069], ["Hf", 0.3485, 0.1184, 0.7343], ["O", 0.6438, 0.0097, 0.7822], ["O", 0.5796, 0.2556, 0.7437], ["La", 0.4104, 0.7068, 0.7322], ["O", 0.8271, 0.1668, 0.9638], ["O", 0.2321, 0.581, 0.8886], ["O", 0.6571, 0.6134, 0.8457], ["O", 0.6525, 0.3332, 0.9665], ["La", 0.9038, 0.1796, 0.8011], ["Hf", 0.8094, 0.3326, 0.7355], ["Hf", 0.0073, 0.6955, 0.9334], ["O", 0.3797, 0.0893, 0.6925], ["O", 0.4757, 0.8559, 0.8666], ["O", 0.5295, 0.6566, 0.9095], ["O", 0.9537, 0.5344, 0.9024], ["O", 0.6044, 0.4639, 0.79], ["O", 0.3422, 0.6782, 0.6364], ["Hf", 0.5873, 0.47, 0.7387], ["O", 0.5042, 0.5124, 0.9635], ["Hf", 0.6211, 0.6596, 0.7935], ["Hf", 0.04, 0.6927, 0.7289], ["N", 0.0499, 0.2761, 0.8919], ["O", 0.1588, 0.3319, 0.6385], ["La", 0.1866, 0.5522, 0.6718], ["N", 0.6115, 0.6708, 0.7494], ["O", 0.331, 0.1968, 0.9662], ["O", 0.8238, 0.1646, 0.6382], ["O", 0.9063, 0.2175, 0.7446], ["Hf", 0.158, 0.1993, 0.8692], ["Hf", 0.0221, 0.4348, 0.874], ["O", 0.0169, 0.9893, 0.9661], ["O", 0.8228, 0.6729, 0.6384], ["La", 0.1171, 0.9286, 0.6724], ["La", 0.9347, 0.0662, 0.9313], ["O", 0.0142, 0.7782, 0.8368], ["O", 0.0837, 0.6856, 0.775], ["N", 0.0087, 0.0197, 0.6392], ["O", 0.8261, 0.8138, 0.7994], ["O", 0.5999, 0.9043, 0.7056], ["O", 0.5274, 0.0914, 0.8368], ["O", 0.4072, 0.5834, 0.6928], ["O", 0.7968, 0.3021, 0.864], ["La", 0.2134, 0.7879, 0.8611], ["La", 0.7712, 0.3074, 0.9323], ["O", 0.9325, 0.7212, 0.6967], ["O", 0.9742, 0.4877, 0.7113], ["O", 0.8373, 0.6638, 0.9651], ["O", 0.9869, 0.5174, 0.9616], ["La", 0.3162, 0.0562, 0.931], ["Hf", 0.9747, 0.1525, 0.6632], ["N", 0.3494, 0.3074, 0.7328], ["O", 0.1347, 0.3073, 0.9642], ["N", 0.0935, 0.5144, 0.8311]]}, "structure_after_r2scan": {"lattice_angstrom": [[9.228, 5.328, 0.0], [-9.228, 5.328, 0.0], [0.0, 0.0, 45.582]], "sites_fractional": [["Si", 0.0021, 0.5, 0.6015], ["Si", 0.165, 0.8284, 0.6017], ["Si", 0.0028, 0.0022, 0.6022], ["Si", 0.1672, 0.3332, 0.6017], ["Si", 0.3334, 0.6684, 0.6011], ["Si", 0.3312, 0.1674, 0.6022], ["Si", 0.5019, 0.5043, 0.6021], ["Si", 0.6673, 0.8407, 0.6014], ["Si", 0.4973, 0.9985, 0.5922], ["Si", 0.6612, 0.3299, 0.6031], ["Si", 0.832, 0.6684, 0.6026], ["Si", 0.8357, 0.1661, 0.6017], ["C", 0.1664, 0.6655, 0.5868], ["C", 0.3307, 0.9999, 0.5875], ["C", 0.1677, 0.1681, 0.5872], ["C", 0.3336, 0.5007, 0.588], ["C", 0.4993, 0.8332, 0.5861], ["C", 0.4992, 0.3342, 0.5883], ["C", 0.6671, 0.6714, 0.5881], ["C", 0.835, 0.0019, 0.5874], ["C", 0.6675, 0.1665, 0.5881], ["C", 0.8312, 0.4984, 0.5891], ["C", 0.0001, 0.8331, 0.5882], ["C", 0.9997, 0.3326, 0.5877], ["Si", 0.1658, 0.6657, 0.546], ["Si", 0.3319, 0.9998, 0.5452], ["Si", 0.167, 0.1674, 0.5463], ["Si", 0.3327, 0.4994, 0.5465], ["Si", 0.4998, 0.8324, 0.5447], ["Si", 0.4997, 0.3342, 0.5467], ["Si", 0.6673, 0.6678, 0.5466], ["Si", 0.8345, 0.0003, 0.5463], ["Si", 0.6676, 0.1672, 0.5453], ["Si", 0.8326, 0.5, 0.547], ["Si", 0.9994, 0.8328, 0.5467], ["Si", 0.0004, 0.3328, 0.5463], ["C", 0.1667, 0.5, 0.5323], ["C", 0.3333, 0.8333, 0.5323], ["C", 0.1667, 1.0, 0.5323], ["C", 0.3333, 0.3333, 0.5323], ["C", 0.5, 0.6667, 0.5323], ["C", 0.5, 0.1667, 0.5323], ["C", 0.6667, 0.5, 0.5323], ["C", 0.8333, 0.8333, 0.5323], ["C", 0.6667, 1.0, 0.5323], ["C", 0.8333, 0.3333, 0.5323], ["C", 0.0, 0.6667, 0.5323], ["C", 0.0, 0.1667, 0.5323], ["Si", 0.1667, 0.5, 0.4907], ["Si", 0.3333, 0.8333, 0.4907], ["Si", 0.1667, 1.0, 0.4907], ["Si", 0.3333, 0.3333, 0.4907], ["Si", 0.5, 0.6667, 0.4907], ["Si", 0.5, 0.1667, 0.4907], ["Si", 0.6667, 0.5, 0.4907], ["Si", 0.8333, 0.8333, 0.4907], ["Si", 0.6667, 1.0, 0.4907], ["Si", 0.8333, 0.3333, 0.4907], ["Si", 0.0, 0.6667, 0.4907], ["Si", 0.0, 0.1667, 0.4907], ["C", 0.1667, 0.6667, 0.4769], ["C", 0.3333, 0.0, 0.4769], ["C", 0.1667, 0.1667, 0.4769], ["C", 0.3333, 0.5, 0.4769], ["C", 0.5, 0.8333, 0.4769], ["C", 0.5, 0.3333, 0.4769], ["C", 0.6667, 0.6667, 0.4769], ["C", 0.8333, 0.0, 0.4769], ["C", 0.6667, 0.1667, 0.4769], ["C", 0.8333, 0.5, 0.4769], ["C", 0.0, 0.8333, 0.4769], ["C", 0.0, 0.3333, 0.4769], ["Si", 0.1667, 0.6667, 0.4355], ["Si", 0.3333, 0.0, 0.4355], ["Si", 0.1667, 0.1667, 0.4355], ["Si", 0.3333, 0.5, 0.4355], ["Si", 0.5, 0.8333, 0.4355], ["Si", 0.5, 0.3333, 0.4355], ["Si", 0.6667, 0.6667, 0.4355], ["Si", 0.8333, 0.0, 0.4355], ["Si", 0.6667, 0.1667, 0.4355], ["Si", 0.8333, 0.5, 0.4355], ["Si", 0.0, 0.8333, 0.4355], ["Si", 0.0, 0.3333, 0.4355], ["C", 1.0, 0.5, 0.4218], ["C", 0.1667, 0.8333, 0.4218], ["C", 0.0, 0.0, 0.4218], ["C", 0.1667, 0.3333, 0.4218], ["C", 0.3333, 0.6667, 0.4218], ["C", 0.3333, 0.1667, 0.4218], ["C", 0.5, 0.5, 0.4218], ["C", 0.6667, 0.8333, 0.4218], ["C", 0.5, 1.0, 0.4218], ["C", 0.6667, 0.3333, 0.4218], ["C", 0.8333, 0.6667, 0.4218], ["C", 0.8333, 0.1667, 0.4218], ["Si", 1.0, 0.5, 0.3803], ["Si", 0.1667, 0.8333, 0.3803], ["Si", 0.0, 0.0, 0.3803], ["Si", 0.1667, 0.3333, 0.3803], ["Si", 0.3333, 0.6667, 0.3803], ["Si", 0.3333, 0.1667, 0.3803], ["Si", 0.5, 0.5, 0.3803], ["Si", 0.6667, 0.8333, 0.3803], ["Si", 0.5, 1.0, 0.3803], ["Si", 0.6667, 0.3333, 0.3803], ["Si", 0.8333, 0.6667, 0.3803], ["Si", 0.8333, 0.1667, 0.3803], ["C", 0.1667, 0.6667, 0.3664], ["C", 0.3333, 0.0, 0.3664], ["C", 0.1667, 0.1667, 0.3664], ["C", 0.3333, 0.5, 0.3664], ["C", 0.5, 0.8333, 0.3664], ["C", 0.5, 0.3333, 0.3664], ["C", 0.6667, 0.6667, 0.3664], ["C", 0.8333, 0.0, 0.3664], ["C", 0.6667, 0.1667, 0.3664], ["C", 0.8333, 0.5, 0.3664], ["C", 0.0, 0.8333, 0.3664], ["C", 0.0, 0.3333, 0.3664], ["H", 0.1667, 0.6667, 0.3429], ["H", 0.3333, 0.0, 0.3429], ["H", 0.1667, 0.1667, 0.3429], ["H", 0.3333, 0.5, 0.3429], ["H", 0.5, 0.8333, 0.3429], ["H", 0.5, 0.3333, 0.3429], ["H", 0.6667, 0.6667, 0.3429], ["H", 0.8333, 0.0, 0.3429], ["H", 0.6667, 0.1667, 0.3429], ["H", 0.8333, 0.5, 0.3429], ["H", 0.0, 0.8333, 0.3429], ["H", 0.0, 0.3333, 0.3429], ["Si", 0.9995, 0.5029, 0.9986], ["Si", 0.1666, 0.8342, 0.0003], ["Si", 0.0022, 0.9957, 0.0016], ["Si", 0.1599, 0.3269, 0.9998], ["Si", 0.3347, 0.6681, 0.9986], ["Si", 0.3316, 0.1718, 0.0009], ["Si", 0.5012, 0.4994, 0.9996], ["Si", 0.6714, 0.8314, 0.9987], ["Si", 0.4995, 0.0017, 0.9997], ["Si", 0.6639, 0.3322, 0.0015], ["Si", 0.8363, 0.6645, 0.0014], ["Si", 0.832, 0.1649, 0.9996], ["C", 0.1683, 0.6671, 0.0129], ["C", 0.3332, 0.0021, 0.0133], ["C", 0.1643, 0.1659, 0.0149], ["C", 0.3315, 0.4981, 0.012], ["C", 0.5028, 0.8337, 0.0122], ["C", 0.4994, 0.3349, 0.0146], ["C", 0.6681, 0.6656, 0.0134], ["C", 0.834, 0.9988, 0.0132], ["C", 0.6661, 0.1652, 0.0139], ["C", 0.8335, 0.4982, 0.0143], ["C", 0.0004, 0.83, 0.0151], ["C", 0.9977, 0.3344, 0.0129], ["Si", 0.1668, 0.6664, 0.0547], ["Si", 0.3333, 0.0004, 0.055], ["Si", 0.1662, 0.1667, 0.0556], ["Si", 0.3327, 0.4994, 0.0545], ["Si", 0.5007, 0.8334, 0.0545], ["Si", 0.4997, 0.3338, 0.0555], ["Si", 0.6669, 0.6665, 0.0551], ["Si", 0.8329, 0.9996, 0.0549], ["Si", 0.6665, 0.1661, 0.0552], ["Si", 0.8337, 0.4996, 0.0554], ["Si", 0.0001, 0.8325, 0.0558], ["Si", 0.9994, 0.3338, 0.0547], ["C", 0.1667, 0.5, 0.0689], ["C", 0.3333, 0.8333, 0.0689], ["C", 0.1667, 1.0, 0.0689], ["C", 0.3333, 0.3333, 0.0689], ["C", 0.5, 0.6667, 0.0689], ["C", 0.5, 0.1667, 0.0689], ["C", 0.6667, 0.5, 0.0689], ["C", 0.8333, 0.8333, 0.0689], ["C", 0.6667, 1.0, 0.0689], ["C", 0.8333, 0.3333, 0.0689], ["C", 0.0, 0.6667, 0.0689], ["C", 0.0, 0.1667, 0.0689], ["Si", 0.1667, 0.5, 0.1105], ["Si", 0.3333, 0.8333, 0.1105], ["Si", 0.1667, 1.0, 0.1105], ["Si", 0.3333, 0.3333, 0.1105], ["Si", 0.5, 0.6667, 0.1105], ["Si", 0.5, 0.1667, 0.1105], ["Si", 0.6667, 0.5, 0.1105], ["Si", 0.8333, 0.8333, 0.1105], ["Si", 0.6667, 1.0, 0.1105], ["Si", 0.8333, 0.3333, 0.1105], ["Si", 0.0, 0.6667, 0.1105], ["Si", 0.0, 0.1667, 0.1105], ["C", 0.1667, 0.6667, 0.1243], ["C", 0.3333, 0.0, 0.1243], ["C", 0.1667, 0.1667, 0.1243], ["C", 0.3333, 0.5, 0.1243], ["C", 0.5, 0.8333, 0.1243], ["C", 0.5, 0.3333, 0.1243], ["C", 0.6667, 0.6667, 0.1243], ["C", 0.8333, 0.0, 0.1243], ["C", 0.6667, 0.1667, 0.1243], ["C", 0.8333, 0.5, 0.1243], ["C", 0.0, 0.8333, 0.1243], ["C", 0.0, 0.3333, 0.1243], ["Si", 0.1667, 0.6667, 0.1657], ["Si", 0.3333, 0.0, 0.1657], ["Si", 0.1667, 0.1667, 0.1657], ["Si", 0.3333, 0.5, 0.1657], ["Si", 0.5, 0.8333, 0.1657], ["Si", 0.5, 0.3333, 0.1657], ["Si", 0.6667, 0.6667, 0.1657], ["Si", 0.8333, 0.0, 0.1657], ["Si", 0.6667, 0.1667, 0.1657], ["Si", 0.8333, 0.5, 0.1657], ["Si", 0.0, 0.8333, 0.1657], ["Si", 0.0, 0.3333, 0.1657], ["C", 1.0, 0.5, 0.1794], ["C", 0.1667, 0.8333, 0.1794], ["C", 0.0, 0.0, 0.1794], ["C", 0.1667, 0.3333, 0.1794], ["C", 0.3333, 0.6667, 0.1794], ["C", 0.3333, 0.1667, 0.1794], ["C", 0.5, 0.5, 0.1794], ["C", 0.6667, 0.8333, 0.1794], ["C", 0.5, 1.0, 0.1794], ["C", 0.6667, 0.3333, 0.1794], ["C", 0.8333, 0.6667, 0.1794], ["C", 0.8333, 0.1667, 0.1794], ["Si", 1.0, 0.5, 0.221], ["Si", 0.1667, 0.8333, 0.221], ["Si", 0.0, 0.0, 0.221], ["Si", 0.1667, 0.3333, 0.221], ["Si", 0.3333, 0.6667, 0.221], ["Si", 0.3333, 0.1667, 0.221], ["Si", 0.5, 0.5, 0.221], ["Si", 0.6667, 0.8333, 0.221], ["Si", 0.5, 1.0, 0.221], ["Si", 0.6667, 0.3333, 0.221], ["Si", 0.8333, 0.6667, 0.221], ["Si", 0.8333, 0.1667, 0.221], ["C", 0.1667, 0.6667, 0.2348], ["C", 0.3333, 0.0, 0.2348], ["C", 0.1667, 0.1667, 0.2348], ["C", 0.3333, 0.5, 0.2348], ["C", 0.5, 0.8333, 0.2348], ["C", 0.5, 0.3333, 0.2348], ["C", 0.6667, 0.6667, 0.2348], ["C", 0.8333, 0.0, 0.2348], ["C", 0.6667, 0.1667, 0.2348], ["C", 0.8333, 0.5, 0.2348], ["C", 0.0, 0.8333, 0.2348], ["C", 0.0, 0.3333, 0.2348], ["H", 0.1667, 0.6667, 0.2583], ["H", 0.3333, 0.0, 0.2583], ["H", 0.1667, 0.1667, 0.2583], ["H", 0.3333, 0.5, 0.2583], ["H", 0.5, 0.8333, 0.2583], ["H", 0.5, 0.3333, 0.2583], ["H", 0.6667, 0.6667, 0.2583], ["H", 0.8333, 0.0, 0.2583], ["H", 0.6667, 0.1667, 0.2583], ["H", 0.8333, 0.5, 0.2583], ["H", 0.0, 0.8333, 0.2583], ["H", 0.0, 0.3333, 0.2583], ["La", 0.6329, 0.3808, 0.8692], ["O", 0.6388, 0.4864, 0.6956], ["O", 0.6504, 0.3056, 0.6386], ["O", 0.1749, 0.8262, 0.6369], ["La", 0.5403, 0.8694, 0.9295], ["N", 0.4819, 0.6773, 0.8091], ["O", 0.5102, 0.5136, 0.6379], ["La", 0.4579, 0.6021, 0.861], ["O", 0.0806, 0.0857, 0.8335], ["O", 0.0119, 0.4994, 0.6372], ["O", 0.3424, 0.8268, 0.8109], ["O", 0.3992, 0.3471, 0.8649], ["La", 0.1333, 0.9472, 0.7906], ["O", 0.3678, 0.0847, 0.7784], ["Hf", 0.6885, 0.084, 0.8695], ["O", 0.152, 0.2924, 0.6948], ["Hf", 0.1778, 0.2957, 0.7399], ["O", 0.1683, 0.9277, 0.7359], ["O", 0.8831, 0.7572, 0.9115], ["O", 0.9303, 0.0017, 0.6953], ["Hf", 0.6871, 0.6333, 0.9354], ["O", 0.1628, 0.8347, 0.9643], ["O", 0.7641, 0.2383, 0.6957], ["La", 0.8952, 0.8426, 0.8574], ["O", 0.2018, 0.8228, 0.9094], ["O", 0.8467, 0.3325, 0.7847], ["La", 0.2968, 0.4818, 0.9329], ["N", 0.2364, 0.4813, 0.7614], ["O", 0.6562, 0.8619, 0.6366], ["La", 0.9136, 0.5626, 0.8022], ["O", 0.4959, 0.0036, 0.9634], ["La", 0.594, 0.0535, 0.6707], ["O", 0.6618, 0.4589, 0.9134], ["La", 0.5937, 0.2102, 0.7939], ["O", 0.3252, 0.1568, 0.6376], ["O", 0.0839, 0.1233, 0.7697], ["La", 0.8342, 0.4839, 0.669], ["O", 0.8424, 0.5297, 0.7462], ["Hf", 0.2517, 0.609, 0.7961], ["O", 0.6802, 0.82, 0.9619], ["La", 0.822, 0.9568, 0.738], ["O", 0.5658, 0.1315, 0.8994], ["La", 0.3977, 0.3362, 0.6735], ["O", 0.2556, 0.7348, 0.7097], ["Hf", 0.557, 0.8976, 0.8162], ["O", 0.7713, 0.0072, 0.8369], ["O", 0.1567, 0.0622, 0.8968], ["La", 0.6731, 0.7217, 0.6714], ["O", 0.3423, 0.6724, 0.9621], ["O", 0.7604, 0.0208, 0.9041], ["Hf", 0.3786, 0.1158, 0.7339], ["O", 0.667, 0.0051, 0.7808], ["O", 0.6095, 0.2509, 0.7421], ["La", 0.4384, 0.7036, 0.7334], ["O", 0.8298, 0.1613, 0.9634], ["O", 0.2567, 0.6007, 0.8861], ["O", 0.6882, 0.614, 0.8463], ["O", 0.6572, 0.3307, 0.9661], ["La", 0.9505, 0.1955, 0.8014], ["Hf", 0.8426, 0.3312, 0.7349], ["Hf", 0.0212, 0.6955, 0.9331], ["O", 0.4048, 0.0873, 0.6916], ["O", 0.5157, 0.854, 0.8648], ["O", 0.5416, 0.6569, 0.9105], ["O", 0.9719, 0.5284, 0.9032], ["O", 0.6385, 0.4555, 0.7913], ["O", 0.3481, 0.6858, 0.636], ["Hf", 0.6177, 0.4662, 0.7384], ["O", 0.5103, 0.5104, 0.9631], ["Hf", 0.6517, 0.6489, 0.7944], ["Hf", 0.0701, 0.692, 0.7284], ["N", 0.0931, 0.2946, 0.8906], ["O", 0.1618, 0.33, 0.6381], ["La", 0.2071, 0.5482, 0.672], ["N", 0.6386, 0.6633, 0.7502], ["O", 0.3275, 0.1883, 0.9655], ["O", 0.8343, 0.1656, 0.6383], ["O", 0.9394, 0.2162, 0.744], ["Hf", 0.1892, 0.2045, 0.8678], ["Hf", 0.0513, 0.4426, 0.8728], ["O", 0.0098, 0.9825, 0.9665], ["O", 0.8238, 0.6661, 0.6384], ["La", 0.1332, 0.9363, 0.6729], ["La", 0.9742, 0.0918, 0.9315], ["O", 0.0512, 0.7771, 0.8385], ["O", 0.1151, 0.6821, 0.7746], ["N", 0.0086, 0.0151, 0.6393], ["O", 0.8611, 0.7937, 0.7983], ["O", 0.6265, 0.8992, 0.7053], ["O", 0.551, 0.0846, 0.8371], ["O", 0.4282, 0.5827, 0.6932], ["O", 0.8237, 0.3037, 0.8632], ["La", 0.2641, 0.8129, 0.8621], ["La", 0.7851, 0.3122, 0.9327], ["O", 0.9647, 0.7196, 0.6958], ["O", 0.0032, 0.4858, 0.7101], ["O", 0.8445, 0.6609, 0.965], ["O", 0.9952, 0.5166, 0.9621], ["La", 0.3385, 0.0543, 0.9318], ["Hf", 0.9892, 0.1556, 0.6631], ["N", 0.3796, 0.3038, 0.7322], ["O", 0.1427, 0.3121, 0.9637], ["N", 0.1124, 0.4918, 0.8284]]}, "definitions": "The barrier for holes is the channel's valence edge less the insulator's, and that for electrons is the insulator's conduction edge less the channel's. By our own rule, the glass's valence edge passes over one filled level for every 20 anions, which in oxides usually puts it 0.2 to 0.7 eV under the highest, and with nitrogen can put it further. Its conduction edge passes over up to as many empty levels that are spread over fewer than ten atoms.", "run_times": ["r²SCAN and HSE06 on the channel's crystal (8 atoms): 8 s on 16 vCPUs (Intel Xeon).", "melt, quench and vibrations of the glass with PET-MAD, 6 runs (97 atoms): 1,845 to 2,354 s each on 4 vCPUs (AMD EPYC).", "r²SCAN relaxation of the glass in the DFT code, 6 runs (97 atoms): 405 to 953 s each on 16 vCPUs (AMD EPYC, Intel Xeon).", "levels of the glass in the DFT code, once with HSE06 and twice with dielectric-dependent PBE0, 6 runs (97 atoms): 450 to 757 s each on 16 vCPUs (AMD EPYC, Intel Xeon).", "melt and quench of the insulator on the channel with PET-MAD, 10 runs (271 atoms): 576 to 1,571 s each on 16 vCPUs (AMD EPYC, Intel Xeon).", "r²SCAN relaxation of the stack in the DFT code, 10 runs (367 atoms): 285 to 672 s each on 16 vCPUs (AMD EPYC, Intel Xeon)."]}